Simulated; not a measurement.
{"formula": "LiHoSe2", "space_group": "R-3m", "property": "electronic permittivity and Born charges", "method": {"name": "HSE06 perturbation theory, with the ions held, on the structure from r²SCAN", "program": "our DFT code", "known_error": "In our tests of HSE06 on 19 crystals without moments, the electronic permittivity was typically 2% from the measured one, and at worst 35% too low, but no tested crystal had 4f in the core."}, "notes": ["The indices and the reflectance, at normal incidence, hold well below the gap and above the vibrations, and the polarisability is by Clausius and Mossotti's relation. A single permittivity is a mean over directions, and the single index and the reflectance follow from the mean electronic permittivity. The principal indices are listed lowest first, and the birefringence is their spread.", "Tensors have x along a and y in the plane of a and b, and a Born tensor is that of the atom at its site's listed position, with a row for each direction of the field.", "The structure's stability wasn't tested in HSE06.", "The remaining notes are on the crystal's structure and ground state.", "Ho is calculated as trivalent, with its 4f electrons held in the core, so their moment and levels are left out. Its PAW file is pslibrary's, regenerated with an added f projector that was set by agreement with VASP.", "The gap in r²SCAN is typically 20 to 30% too narrow, by our tests."], "caution": "The crystal's structure or ground state is in some doubt; see the notes after the results.", "structure": {"cell": {"a": 4.036, "c": 19.444}, "sites": [["Li", "3a", 0, 0, 0], ["Ho", "3b", 0, 0, 0.5], ["Se", "6c", 0, 0, 0.2501]], "relaxed_in": "r²SCAN", "starting_structure": "a calculated one from the Materials Project"}, "values": {"electronic_permittivity": 5.95, "refractive_index": 2.44, "principal_refractive_indices": [2.303, 2.505, 2.505], "birefringence": 0.202, "reflectance_below_the_gap": 0.175, "electronic_polarisability_Å3_per_formula_unit": 13.6, "electronic_permittivity_tensor": [[6.27, 0, 0], [0, 6.27, 0], [0, 0, 5.3]], "born_charges_e": [{"site": "Li", "mean": 1.43, "tensor": [[1.27, 0, 0], [0, 1.27, 0], [0, 0, 1.75]]}, {"site": "Ho", "mean": 3.53, "tensor": [[4.15, 0, 0], [0, 4.15, 0], [0, 0, 2.29]]}, {"site": "Se", "mean": -2.48, "tensor": [[-2.71, 0, 0], [0, -2.71, 0], [0, 0, -2.02]]}]}, "ground_state": {"method": "r²SCAN", "program": "our DFT code", "energy_above_hull_meV_per_atom": 0, "magnetic_order_without_4f_moments": "none"}, "notes_on_the_results": {"notes": ["The remaining notes are on the crystal's structure and ground state.", "Learned potentials relaxed some other structures of this formula and put them higher, and DFT didn't calculate them, so one may still be lower."]}, "run_times": {"this_property": ["Our DFT code, HSE06 single point (4 atoms, 32 k-points): 9 s on 16 vCPUs (AMD EPYC).", "Our DFT code, HSE06 DFPT permittivity and Born charges with their ground state (4 atoms, 32 k-points, 256-point k-mesh for the field's response in a reduced basis, 864-point k-mesh for the sum of the electric susceptibility, 3×3×3 k-mesh for the exact exchange in that response): 4.7 min on 32 vCPUs (AMD EPYC).", "Together these used 2.5 vCPU-hours."]}}